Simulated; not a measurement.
{"title": "Later ligand exchange, on amorphous SiO₂ with 4.1 OH per nm²: first Ta(NMe₂)₅ binds at O–H and loses NMe₂ as HNMe₂; then the grafted group loses NMe₂ as HNMe₂ to another O–H; and in this step the grafted group loses NMe₂ as HNMe₂ to another O–H", "sort": "later ligand exchange", "process": "Steps of this sort occur in a precursor's half-cycle of atomic layer deposition. These molecules and this surface are one of many combinations that were calculated for comparison, and need not be a working process.", "equation": "O–H* + (O)₂Ta(NMe₂)₃* → (O)₃Ta(NMe₂)₂* + HNMe₂", "notation": "A star marks what is bound to the surface. The atoms before a grafted atom count the surface's hydrogens that its ligands have taken, and it may be bonded to more. NMe₂ is dimethylamido.", "surface": "amorphous SiO₂ with 4.1 OH per nm², carrying the product of O–H* + Ta(NMe₂)₅ → O–Ta(NMe₂)₄* + HNMe₂, and then of O–H* + O–Ta(NMe₂)₄* → (O)₂Ta(NMe₂)₃* + HNMe₂. Its Ta atom is bonded to two O of the face's own", "molecules": ["Ta(NMe₂)₅, pentakis(dimethylamido)tantalum (PDMAT)", "HNMe₂, dimethylamine"], "series": [{"series": "on several surfaces: first Ta(NMe₂)₅ binds at X–H and loses NMe₂ as HNMe₂; then the grafted group loses NMe₂ as HNMe₂ to another X–H; and in this step the grafted group loses NMe₂ as HNMe₂ to another X–H", "what_changes": "the surface", "here": "amorphous SiO₂ with 4.1 OH per nm²"}, {"series": "on amorphous SiO₂ with 4.1 OH per nm²: first TaL₅ binds at O–H and loses L as HL; then the grafted group loses L as HL to another O–H; and in this step the grafted group loses L as HL to another O–H", "what_changes": "the ligand L", "here": "NMe₂"}, {"series": "on amorphous SiO₂ with 4.1 OH per nm²: Ta(NMe₂)₅ loses one NMe₂ after another, the first as it arrives from the gas", "what_changes": "the number of ligands already lost", "here": 2}], "method": {"slab": "The slab was cut from a glass that the learned potential PET-MAD-S 1.6 quenched from the melt, and that r²SCAN+rVV10 relaxed to zero stress. Its lower part is held, and the cut bonds there are capped with H or OH. That potential chose which silanols to condense, and annealed the top, and r²SCAN+rVV10 then chose among several forms. This is one patch of 1.5 nm² of one glass, whose sites differ from each other and from other patches'. It has strained small rings, and hollows about 5 Å deep. The first exchange was kept to silanols with another Si's within 3.2 Å, so that a second is in reach. For this record DFT relaxed all but the 34 held atoms of the slab's 127 (TaSi₂₉C₆H₂₈N₃O₆₀), in a periodic cell of 12.05 by 12.04 Å at 91° (1.45 nm²) that is 27.5 Å high. Any DFT that went into making the slab beforehand, as for its lattice constants, was done in our DFT code, another plane-wave PAW code.", "dft": "Plane-wave PAW DFT in VASP 6.6.1, with a cutoff of 500 eV, the Γ point alone, Gaussian smearing of 0.01 eV and a dipole correction. Each gas is one molecule in a box, at the same cutoff. The PAW datasets are VASP's C_GW_new, H_GW, N_GW_new, O_GW_new, Si and Ta_sv_GW, whose projectors are applied in real space on slabs. Structures were converged on r²SCAN+rVV10's own forces, to 0.03 eV/Å unless a doubt says otherwise, by our optimiser, in which a learned potential only chooses the next point. Each energy is then a single point from a fresh start, with its total moment held at a whole number. Where a closed shell on a slab had orbitals that polarise easily, or a narrow gap, a start with opposed moments was tried too, and a triplet if that won, if the gap was narrow or, in r²SCAN+rVV10, if one atom had filled and empty levels close together. A molecule with a small gap was tried at other total moments. Other methods began from r²SCAN+rVV10's moments, and on a slab kept an open shell's total. The lowest state is given, and that search can miss a lower one. The values in HSE06-D3(BJ), rev-vdW-DF2 and RPBE are such single points on r²SCAN+rVV10's structures, and not those methods' own minima or saddles. RPBE has no dispersion term, so can put a state that dispersion binds, as it does a large adsorbed molecule, far too high. Short launches in RPBE start each run, seed its spins, and print the charges of r²SCAN+rVV10's orbitals, which they then hold still. Their energies and forces, of which VASP can warn, aren't used.", "search": "Paths were searched with the potential PET-MAD (PET-MAD-S 1.6, learned from r²SCAN without spin), with D3(BJ) added. From 3 choices of reacting atoms it relaxed 224 poses with the bonds half made, tried to climb from 32 of them to saddles, and drove the bonds from 20 other starts, and found 51 paths, repeats included. A second learned potential made 174 further searches for saddles. 7 of the lowest paths were then tried in DFT. The record gives one that runs downhill from the gas if there is one, and otherwise the lowest, preferring those without side reactions. Each saddle has a negative curvature in DFT, and was followed down on both sides. A lower path, or another reaction altogether, may exist.", "clusters": "A value “on a cluster” is the slab's in HSE06-D3(BJ), plus the named method's less HSE06-D3(BJ)'s on C3H16N3O5SiTa, which is cut from each structure around the reacting atoms, with H on its 6 cut bonds. A gas is its own cluster. Those runs are PySCF's, all-electron and scalar-relativistic (X2C), with density fitting and no counterpoise correction. The functionals are in x2c-TZVPPall with added diffuse functions, and the VV10 and rVV10 terms are evaluated on densities that were converged without them. Whatever the cluster leaves out, such as most of a molecule's binding by dispersion, stays the hybrid's. As a test of the cut, the change from r²SCAN+rVV10 to HSE06-D3(BJ) in the barrier differs by 0.03 eV between cluster and slab, or 6% of that value. In six other cases, ωB97M-V's values on a cluster lay a mean 0.07 eV (6%) from its values on the whole slab in our DFT code, mostly binding more, and 0.19 eV (25%) for one adsorption.", "zero_point_terms": "They are harmonic, from the vibrations of 12 atoms at and around the reacting bonds, with all the others held. Each is for r²SCAN+rVV10's own states, and needn't suit a method whose value is between others. None is given for a value whose free molecule isn't wholly among those atoms. DFT's are from central differences of 0.03 Å, which soften the turning of an X–H, so that a free H₂'s or HF's reads up to about 200i cm⁻¹. "}, "known_errors": ["This sort of step missed our check against measurements. Against 4 measured apparent activation energies, of silanes with silica's OH and of water with Al–CH₃, with zero-point terms added, r²SCAN+rVV10 was off by 0.27 eV on average (31% of their mean size), and too low in 2. On the same structures the error was 0.26 eV (30%) in HSE06-D3(BJ), 0.28 eV (33%) in rev-vdW-DF2, 0.48 eV (56%) in RPBE. Of 5 differences over 0.3 eV between those cases, r²SCAN+rVV10 had the right sign in 3, and was off by 0.45 eV (55%) on average. One reference was measured in supercritical CO₂, and one is our slope through two measured rates. No barrier of a metal precursor, or on a nitride, was checked. As a rough test of energies, one molecule's ligand exchanges in r²SCAN+rVV10 released this share of a whole cycle's measured heat, which includes the film's condensation: 72% for Al₂O₃. These checks, and any counts of repeated searches, are from calculations in our DFT code, another code. On our DFT code's structures for 81 cases, VASP's barriers and energies differed from that code's by a mean 0.016 eV in r²SCAN+rVV10 (1.4% of their mean size), by 0.009 eV or less in HSE06-D3(BJ) and RPBE (under 1%), and by 0.031 eV in rev-vdW-DF2 (3%). In the 38 quickest of 64 cases that were repeated whole, r²SCAN+rVV10's values differed by a median 0.013 eV (1%). But three of those searches ended with another path or site, and had values up to fourfold, or 1.5 eV, apart.", "In 97 random steps of this kind, searched with one potential, a second search with twice the tries found a path more than 0.1 eV lower, or one with no barrier, in 16, where barriers averaged 0.9 eV. Three slower ones hadn't ended, and neither search can find a mechanism that wasn't among its routes.", "In our DFT code, a finer k-mesh moved barriers and reaction energies by under 0.01 eV on average (under 1%), and by 0.17 eV at most.", "Energies are electronic ones, extrapolated to no smearing, with no zero-point, thermal or entropy terms and no spin–orbit coupling. They hold for this slab and coverage, and the slab's size wasn't varied for this case."], "doubts": ["Some of these results are doubtful; see the notes after them."], "reacting_bonds": {"site_and_mechanism": "at an OH bonded to one Si, with that group's own hydrogen", "bonds_to_form": ["H96–N102", "Ta100–O95"], "bonds_to_break": ["O95–H96"], "bonds_free_to_break_or_stay": ["Ta100–N102"]}, "outcome": "One saddle was found on the path. The path's largest rise is from the path's end to the products apart.", "values": [{"quantity": "barrier", "definition": "The energy of the saddle less that of the surface before the step. The path itself starts 0.51 eV above the latter, and no barrier between those two was calculated.", "eV": {"r²SCAN+rVV10": 0.55, "HSE06-D3(BJ)": 0.65, "rev-vdW-DF2": 0.59, "RPBE": 0.62, "ωB97M-V on a cluster": 0.69}, "agreement": "The slab's 3 methods with dispersion span 0.10 eV, or 18% of r²SCAN+rVV10's value.", "zero_point_term_to_add_eV": {"r²SCAN+rVV10": -0.09}}, {"quantity": "reverse barrier", "definition": "The energy of the saddle less that of the path's end.", "eV": {"r²SCAN+rVV10": 0.81, "HSE06-D3(BJ)": 0.81, "rev-vdW-DF2": 0.79, "RPBE": 0.87, "ωB97M-V on a cluster": 0.93}, "agreement": "The slab's 3 methods with dispersion span 0.02 eV, or 2% of r²SCAN+rVV10's value.", "zero_point_term_to_add_eV": {"r²SCAN+rVV10": -0.16}}, {"quantity": "largest rise", "definition": "Each method's own largest rise from one state to a later one, between the reactants and the products, among the states that it calculated. In r²SCAN+rVV10 it's from the path's end to the products apart.", "eV": {"r²SCAN+rVV10": 0.83, "HSE06-D3(BJ)": 0.69, "rev-vdW-DF2": 0.73, "RPBE": 0.62, "ωB97M-V on a cluster": 0.78}, "agreement": "The slab's 3 methods with dispersion span 0.14 eV, or 17% of r²SCAN+rVV10's value."}, {"quantity": "reaction energy", "definition": "The energy of the products apart less that of the surface before the step. It's negative where the step releases energy. The surface after was relaxed from this path's end, and may not be in its lowest form.", "eV": {"r²SCAN+rVV10": 0.58, "HSE06-D3(BJ)": 0.53, "rev-vdW-DF2": 0.53, "RPBE": -0.66, "ωB97M-V on a cluster": 0.54}, "agreement": "The slab's 3 methods with dispersion agree on the sign, and span 0.05 eV, or 9% of r²SCAN+rVV10's value. RPBE, without dispersion, has the opposite sign to r²SCAN+rVV10."}, {"quantity": "reaction energy before anything leaves", "definition": "The energy of the path's end less that of the surface before the step.", "eV": {"r²SCAN+rVV10": -0.26, "HSE06-D3(BJ)": -0.16, "rev-vdW-DF2": -0.2, "RPBE": -0.25, "ωB97M-V on a cluster": -0.24}, "agreement": "The slab's 3 methods with dispersion agree on the sign, and span 0.10 eV, or 38% of r²SCAN+rVV10's value. RPBE, without dispersion, has the same sign as r²SCAN+rVV10.", "zero_point_term_to_add_eV": {"r²SCAN+rVV10": 0.07}}, {"quantity": "desorption energy of what leaves", "definition": "The energy of the products apart less that of the path's end. It includes the surface's relaxation afterwards, and no barrier to it was searched for.", "eV": {"r²SCAN+rVV10": 0.83, "HSE06-D3(BJ)": 0.69, "rev-vdW-DF2": 0.73, "RPBE": -0.41, "ωB97M-V on a cluster": 0.78}, "agreement": "The slab's 3 methods with dispersion agree on the sign, and span 0.14 eV, or 17% of r²SCAN+rVV10's value. RPBE, without dispersion, has the opposite sign to r²SCAN+rVV10."}], "rate_constants": {"about": "log₁₀ of rates in s⁻¹ over one saddle at one site, by harmonic transition-state theory. Each takes its method's energies, and r²SCAN+rVV10's quantum vibrations of the atoms that the zero-point terms cover, with those under 50 cm⁻¹ raised to that. The spread is that of the methods with dispersion. It isn't the whole error, since tunnelling, other paths, anharmonic motion and the other atoms' entropy are left out. None is given where a barrier is too low for the theory, or from a molecule that the method binds by under 3kT. They haven't been checked against measurements, and aren't rates of growth or etching.", "tables": [{"of": "From the surface before the step over the saddle. Another stretch of the step rises by more than this barrier, so the whole step can be slower.", "rates": [{"celsius": 100, "log10_per_second": {"r²SCAN+rVV10": 6.4, "HSE06-D3(BJ)": 5.0, "rev-vdW-DF2": 6.0, "RPBE": 5.5, "ωB97M-V on a cluster": 4.5}, "spread_in_decades": 1.9}, {"celsius": 200, "log10_per_second": {"r²SCAN+rVV10": 7.8, "HSE06-D3(BJ)": 6.7, "rev-vdW-DF2": 7.4, "RPBE": 7.1, "ωB97M-V on a cluster": 6.3}, "spread_in_decades": 1.5}, {"celsius": 300, "log10_per_second": {"r²SCAN+rVV10": 8.6, "HSE06-D3(BJ)": 7.7, "rev-vdW-DF2": 8.3, "RPBE": 8.1, "ωB97M-V on a cluster": 7.4}, "spread_in_decades": 1.2}, {"celsius": 400, "log10_per_second": {"r²SCAN+rVV10": 9.3, "HSE06-D3(BJ)": 8.5, "rev-vdW-DF2": 9.0, "RPBE": 8.8, "ωB97M-V on a cluster": 8.2}, "spread_in_decades": 1.1}]}, {"of": "Backwards from the path's end over the saddle. The molecule can desorb instead, so this doesn't rank gases by how readily they react.", "rates": [{"celsius": 100, "log10_per_second": {"r²SCAN+rVV10": 4.1, "HSE06-D3(BJ)": 4.0, "rev-vdW-DF2": 4.3, "RPBE": null, "ωB97M-V on a cluster": 2.4}, "spread_in_decades": 1.9}, {"celsius": 200, "log10_per_second": {"r²SCAN+rVV10": 6.0, "HSE06-D3(BJ)": 6.0, "rev-vdW-DF2": 6.2, "RPBE": null, "ωB97M-V on a cluster": 4.7}, "spread_in_decades": 1.5}, {"celsius": 300, "log10_per_second": {"r²SCAN+rVV10": 7.3, "HSE06-D3(BJ)": 7.2, "rev-vdW-DF2": 7.4, "RPBE": null, "ωB97M-V on a cluster": 6.2}, "spread_in_decades": 1.2}, {"celsius": 400, "log10_per_second": {"r²SCAN+rVV10": 8.2, "HSE06-D3(BJ)": 8.1, "rev-vdW-DF2": 8.3, "RPBE": null, "ωB97M-V on a cluster": 7.2}, "spread_in_decades": 1.1}]}]}, "notes": ["A separate search over sites and conformers found no product of this equation alone that lies more than 0.05 eV below this path's.", "HSE06-D3(BJ)'s exact exchange is on VASP's coarser grid (PRECFOCK = Fast). "], "states": {"about": "All of these are r²SCAN+rVV10's, unless a key names another method. An atom's number is its place in the cell, and a bonded neighbour is any atom within about 1.3 times the sum of the covalent radii, which at a saddle can be a mere contact. Energies count from the surface before the step, with any arriving gas far away. An imaginary wavenumber is from DFT's curvature along a direction that the optimiser's model gave, so its size is roughly a lower limit. Stiff vibrations are the harmonic ones above 1300 cm⁻¹, of the atoms around the reacting bonds alone. A slab's gap and edges are those of the whole thin slab at its k-points, surface states and underside included, so they aren't the material's own. Where a molecule has no bound empty level, its LUMO is a state of its box. The dipole is the whole cell's, and is positive where its positive end is on top. Bader's charges are from VASP's smooth valence density, in basins that critic2 found, and in tests lay up to 0.23 e from those of our DFT code (about 6% of Si's, and 10% of H's). ", "in_order": [{"state": "the surface before the step", "is": "a minimum", "energy_eV": 0.0, "lengths_Å": {"H96–N102": 4.14, "Ta100–O95": 3.8, "O95–H96": 0.98, "Ta100–N102": 1.99}, "stiff_vibrations_per_cm": [3346], "bonded_neighbours_Å": {"O95": "H96 0.98, Si72 1.64", "H96": "O95 0.98", "Ta100": "N120 1.93, N102 1.99, N111 1.99, O94 1.97, O97 2.11, C121 2.79", "N102": "C103 1.46, C101 1.46, Ta100 1.99"}, "bader_charges_e": {"O95": -1.5, "H96": 0.68, "Ta100": 2.66, "N102": -1.26}, "gap_eV": {"r²SCAN+rVV10": 3.88, "HSE06-D3(BJ)": 4.8}, "band_edges_from_the_vacuum_eV": {"r²SCAN+rVV10": {"highest_filled": -5.45, "lowest_empty": -1.56}, "HSE06-D3(BJ)": {"highest_filled": -6.05, "lowest_empty": -1.24}}, "dipole_e_Å": -0.03}, {"state": "the path's start", "is": "a minimum", "energy_eV": 0.51, "lengths_Å": {"H96–N102": 1.93, "Ta100–O95": 3.04, "O95–H96": 0.99, "Ta100–N102": 2.1}}, {"state": "the saddle", "is": "a saddle", "energy_eV": 0.55, "lengths_Å": {"H96–N102": 1.45, "Ta100–O95": 2.92, "O95–H96": 1.12, "Ta100–N102": 2.19}, "angles_deg": {"O95–H96–N102": 167, "Ta100–N102–H96": 81, "H96–O95–Ta100": 54, "N102–Ta100–O95": 58}, "imaginary_wavenumber_per_cm": 456, "stiff_vibrations_per_cm": [1350, 1651], "bonded_neighbours_Å": {"O95": "H96 1.12, Si72 1.62", "H96": "O95 1.12", "Ta100": "O94 1.92, O97 1.92, N111 1.96, N120 1.99, N102 2.19", "N102": "C101 1.46, C103 1.47, Ta100 2.19"}, "bader_charges_e": {"O95": -1.5, "H96": 0.58, "Ta100": 2.72, "N102": -1.29}, "gap_eV": {"r²SCAN+rVV10": 3.25, "HSE06-D3(BJ)": 4.26}, "dipole_e_Å": 0.07}, {"state": "the path's end", "is": "a minimum", "energy_eV": -0.26, "lengths_Å": {"H96–N102": 1.02, "Ta100–O95": 2.2, "O95–H96": 2.37, "Ta100–N102": 2.41}, "stiff_vibrations_per_cm": [1457, 3427], "bonded_neighbours_Å": {"O95": "Si72 1.61, Ta100 2.20", "H96": "N102 1.02", "Ta100": "O97 1.93, O94 1.96, O95 2.20, N120 1.98, N111 1.99, N102 2.41, Si72 2.73", "N102": "H96 1.02, C103 1.47, C101 1.47, Ta100 2.41"}, "bader_charges_e": {"O95": -1.5, "H96": 0.44, "Ta100": 2.74, "N102": -1.19}, "gap_eV": {"r²SCAN+rVV10": 3.25, "HSE06-D3(BJ)": 4.21}, "dipole_e_Å": 0.31}, {"state": "the surface after the step", "is": "a minimum", "lengths_Å": {"Ta100–O95": 2.05}, "bonded_neighbours_Å": {"O95": "Si72 1.63, Ta100 2.05", "Ta100": "O97 1.93, O94 1.98, O95 2.05, N111 1.95, N120 1.95, Si72 2.69"}, "bader_charges_e": {"O95": -1.46, "Ta100": 2.72}, "gap_eV": {"r²SCAN+rVV10": 3.88, "HSE06-D3(BJ)": 4.86}, "band_edges_from_the_vacuum_eV": {"r²SCAN+rVV10": {"highest_filled": -5.72, "lowest_empty": -1.84}, "HSE06-D3(BJ)": {"highest_filled": -6.35, "lowest_empty": -1.49}}, "dipole_e_Å": 0.1}, {"state": "the leaving gas", "is": "a molecule of C₂H₇N", "lengths_Å": {"H96–N102": 1.01}, "stiff_vibrations_per_cm": [1474, 3487], "bonded_neighbours_Å": {"H96": "N102 1.01", "N102": "H96 1.01, C101 1.45, C103 1.45"}, "bader_charges_e": {"H96": 0.39, "N102": -1.14}, "homo_lumo_gap_eV": {"r²SCAN+rVV10": 5.12, "HSE06-D3(BJ)": 5.59}}]}, "structures": {"about": "Positions in Å of the reacting groups and the atoms that hold them, with the vacuum along +z. The slab is periodic in its plane, so two bonded atoms may be printed a cell apart. The minima and saddles are r²SCAN+rVV10's.", "the path's start": "Si72 8.52 5.86 14.57; O94 7.30 6.09 15.61; O95 9.14 4.35 14.82; H96 9.15 4.24 15.81; O97 7.09 2.70 16.21; Ta100 6.67 4.55 16.59; C101 9.30 3.33 18.06; N102 8.50 4.46 17.61; C103 8.99 5.69 18.24; H104 8.92 2.41 17.61; H105 9.26 3.22 19.15; H106 10.37 3.46 17.81; H107 8.89 5.64 19.33; H108 8.43 6.56 17.89; H109 10.05 5.86 18.01; N111 5.59 4.92 18.20; N120 5.08 4.49 15.37", "the saddle": "Si72 8.52 5.85 14.57; O94 7.29 6.11 15.62; O95 9.11 4.39 14.95; H96 9.05 4.39 16.07; O97 7.05 2.70 16.21; Ta100 6.66 4.55 16.54; C101 9.31 3.30 18.03; N102 8.65 4.47 17.46; C103 9.13 5.68 18.12; H104 8.96 2.39 17.55; H105 9.13 3.21 19.11; H106 10.41 3.38 17.91; H107 8.88 5.68 19.19; H108 8.69 6.57 17.67; H109 10.23 5.76 18.04; N111 5.67 4.89 18.20; N120 5.07 4.54 15.35", "the path's end": "Si72 8.40 5.98 14.60; O94 7.21 6.36 15.66; O95 8.72 4.50 15.14; H96 9.44 5.55 17.14; O97 7.26 2.68 16.26; Ta100 6.93 4.58 16.41; C101 9.50 3.99 18.40; N102 8.80 5.15 17.82; C103 8.53 6.19 18.82; H104 9.66 3.24 17.62; H105 8.88 3.55 19.18; H106 10.46 4.28 18.83; H107 7.86 5.79 19.58; H108 8.05 7.04 18.33; H109 9.46 6.53 19.30; N111 5.95 4.49 18.14; N120 5.28 4.53 15.32"}, "notes_on_the_results": {"doubts": ["The path's start lies 0.51 eV above the surface before the step. No path up to it was converged, so a higher saddle may lie there."]}, "run_times": ["search for the lowest product with the learned potential PET-MAD and D3(BJ), 3 runs (127 to 147 atoms): 932 to 1,149 s each on 16 vCPUs (AMD EPYC).", "first guesses at the step's saddles with the learned potential PET-MAD and D3(BJ), 3 runs (127 to 147 atoms): 906 to 972 s each on 16 vCPUs (AMD EPYC).", "relaxations with a learned potential, and not DFT, 3 runs (117 to 137 atoms): 24 to 67 s each on one shared H100.", "checks of the proposed structures with the learned potential PET-MAD and D3(BJ), 4 runs (127 to 147 atoms): 106 to 1,075 s each on 8 vCPUs (AMD EPYC, Intel Xeon).", "search for the step's paths with the learned potential PET-MAD and D3(BJ) (127 atoms): 3,485 s on 16 vCPUs (Intel Xeon).", "searches for saddles and their ends with a learned potential, and not DFT, 3 runs (127 atoms): 27 to 102 s each on one shared H100.", "single points of a molecule or a capped cluster in HSE06-D3(BJ), ωB97M-V, r²SCAN+rVV10, in a triple-zeta basis, in PySCF, 4 runs (19 to 29 atoms): 173 to 375 s each on 16 vCPUs (AMD EPYC, Intel Xeon).", "single points of a molecule or a capped cluster in HSE06-D3(BJ), ωB97M-V, r²SCAN+rVV10, in a triple-zeta basis, in PySCF (10 atoms): 26 s on 8 vCPUs (Intel Xeon)."]}